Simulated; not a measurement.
{"formula": "Ag2Mn3O8", "space_group": "C2/m", "property": "magnetocrystalline anisotropy and orbital moments", "method": {"name": "r²SCAN with spin–orbit coupling, by second variation with a local stand-in for r²SCAN's exchange–correlation kernel in the spins' response", "program": "dft", "known_error": "On 20 ferromagnetic metals in our tests, given their measured structures and orders, it had the measured easy direction for 15 and the anisotropy constant within a factor of two for 10, but another order can reverse its sign."}, "notes": ["The finest k-mesh has 2,352 points, with 89 empty bands and a smearing of 0.1 eV.", "An element's sites are numbered as they come in the structure.", "The remaining notes are on the crystal's structure and ground state.", "r²SCAN+U can choose the wrong magnetic order, or give one to a crystal that really has none."], "caution": "The crystal's structure or ground state is in some doubt; see the notes after the results.", "structure": {"cell": {"a": 10.881, "b": 5.775, "c": 4.945, "beta": 109.57}, "sites": [["Ag", "4i", 0.2809, 0, 0.8227], ["Mn", "2a", 0, 0, 0], ["Mn", "4h", 0, 0.258, 0.5], ["O", "4i", 0.0959, 0, 0.4029], ["O", "4i", 0.3973, 0, 0.5467], ["O", "8j", 0.103, 0.2218, 0.8901]], "relaxed_in": "r²SCAN+U (U = 1.7 eV on Mn)", "starting_structure": "a calculated one from the Alexandria database"}, "values": {"anisotropy_constant_MJ_per_m3": null}, "ground_state": {"method": "r²SCAN+U", "program": "dft", "energy_above_hull_meV_per_atom": 36, "magnetic_order": "ferrimagnetic"}, "notes_on_the_results": {"notes": ["None of the figures below is given as a value, since it is an oxide or a halide that comes out as a metal, which is often false and then spoils the anisotropy.", "Spin–orbit coupling is added to the collinear state by second variation. In r²SCAN the spin moments within atomic spheres are Ag −0.33, Mn1 2.56, Mn2 2.44, O1 −0.05, O2 −0.09, O3 −0.16 μB. This calculation leaves out the U, so its moments and gap differ from the ground state's. The net spin moment gives μ₀M = 0.56 T. The magnetic atoms are taken to be those of Mn1 and Mn2.", "The easiest direction comes out as [−0.38 0 1]. Spins along b cost 0.092 meV per magnetic atom more, and along [102], the hardest, 0.215. The barrier between the first two is K = 0.302 MJ/m³, to within about 0.026 from the k-points and their smearing.", "Orbital moments within atomic spheres, in second variation, with the spins along [−0.38 0 1] and then along b, and positive where parallel to the atom's spin: Ag 0.057 and 0.091; Mn1 −0.015 and −0.016; Mn2 −0.014 and −0.010; O1 −0.003 and −0.002; O2 −0.001 and −0.006; O3 −0.004 and −0.004 μB.", "The remaining notes are on the crystal's structure and ground state.", "The crystal comes out as a metal with its U, which suits insulators: a U favours moments, and an order of charges or orbitals that would open a gap can be missed."]}, "run_times": {"this_property": ["r²SCAN single point with force-theorem magnetic anisotropy, 2 runs (13 atoms, 294 k-points, spin-polarised): 48 s and 6.2 min (2,352-point k-mesh for the non-self-consistent bands) on 16 vCPUs (AMD EPYC).", "pymatgen, Ewald sums of magnetic dipoles: 1 s on 4 vCPUs (AMD EPYC).", "Together these used 1.9 vCPU-hours."]}}